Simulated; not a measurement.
{"formula": "Rb4CaBr6", "space_group": "R-3c", "property": "effective masses", "method": {"name": "r²SCAN+rVV10 without spin–orbit coupling or phonons, as the bare bands' conductivity masses, averaged over each edge's carriers at 300 K", "program": "The DFT code and BoltzTraP2 26.3.1", "known_error": "We have no test on bands as narrow as its holes', whose masses depend strongly on the functional, and whose real carriers often hop as small polarons, while in our tests the electrons' masses of 12 semiconductors were 8% off HSE06's."}, "notes": ["A carrier's mass is the harmonic mean over directions.", "The distance to the next band is the least at one k-point, among the states within 0.1 eV of the edge.", "Coordinates of k are in the reciprocal axes of the conventional cell.", "The remaining notes are on the crystal's structure and ground state.", "The gap of a halide in r²SCAN+rVV10 is typically 25 to 35% too narrow, by our tests."], "structure": {"cell": {"a": 13.056, "c": 16.322}, "sites": [["Rb", "6a", 0, 0, 0.25], ["Rb", "18e", 0.3762, 0, 0.25], ["Ca", "6b", 0, 0, 0], ["Br", "36f", 0.0306, 0.1936, 0.3975]], "relaxed_in": "r²SCAN+rVV10", "starting_structure": "a calculated one from the Materials Cloud three-dimensional crystals database, as copied in the data set Massive Atomic Diversity"}, "values": {"electron_mass_mₑ": 0.38, "electron_masses_by_direction_mₑ": {"in the ab plane": 0.4, "along c": 0.36}, "electron_density_of_states_mass_mₑ": 0.38, "effective_density_of_conduction_states_at_300_K_per_cm3": 5.8e+18, "conduction_bottom_at": "Γ", "distance_to_the_next_conduction_band_eV": 1.02, "hole_mass_mₑ": 13, "hole_masses_by_direction_mₑ": {"in the ab plane": 12, "along c": 19}, "hole_density_of_states_mass_mₑ": 18, "effective_density_of_valence_states_at_300_K_per_cm3": 2e+21, "valence_top_at": "near k = (0.25, 0.25, 0)", "distance_to_the_next_valence_band_eV": 0.0}, "ground_state": {"method": "r²SCAN+rVV10", "program": "dft", "energy_above_hull_meV_per_atom": 0, "magnetic_order": "none"}, "notes_on_the_results": {"notes": ["The valence band comes within 0.02 eV of its top at Γ too."]}, "run_times": {"this_property": ["r²SCAN+rVV10 single point with band energies, 6 runs (22 atoms, 3×3×3 k-mesh): from 8 s (bands at 14 k-points) to 65 s (bands at 320 k-points) on 16 vCPUs (AMD EPYC), summing to 3.0 min.", "r²SCAN+rVV10 single point with band energies (22 atoms, 3×3×3 k-mesh, bands at 1 k-point): 12 s on 4 vCPUs (AMD EPYC).", "BoltzTraP2, band interpolation and Boltzmann transport (22 atoms, 14 bands, 183 irreducible k-points): 9 s on 4 vCPUs (AMD EPYC).", "Together these used 50 vCPU-minutes."]}}